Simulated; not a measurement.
{"formula": "SrCoGe2", "space_group": "Cmcm", "property": "plasma frequency and Fermi velocity", "method": {"name": "r²SCAN", "program": "The DFT code and BoltzTraP2 26.3.1", "known_error": "In our tests on 28 metals, its plasma frequencies missed the measured ones by 13% in the median and were mostly too high, most of all in the magnets Fe and FeSn, at 1.7 and 2.6 times the measured."}, "notes": ["BoltzTraP2 interpolated the bands from 315 irreducible k-points. The sums over the Fermi surface are at 300 K, without spin–orbit coupling. The plasma frequency is Drude's, unscreened. All electrons are taken to have one mean free path λ, which isn't calculated. Correlations that make electrons heavier are left out.", "These are the figures of the magnetic order that is given, and can change much with that order.", "The remaining notes are on the crystal's structure and ground state.", "r²SCAN puts the magnetic metals Cr, Fe and Co too low in energy beside many of their compounds, so one that has been made can seem unstable, most of all where that element is among its competing phases."], "caution": "The crystal's structure or ground state is in some doubt; see the notes after the results.", "values": {"plasma_frequency_eV": 3.33, "rms_fermi_velocity_1e5_m_per_s": 4.17, "resistivity_times_mean_free_path_1e-16_ohm_m2": 20.0, "lowest_plasma_frequency_eV": 1.76, "highest_plasma_frequency_eV": 4.5, "resistivity_times_mean_free_path_along_best_axis_1e-16_ohm_m2": 11.5, "resistivity_times_mean_free_path_along_worst_axis_1e-16_ohm_m2": 59.2}, "structure": {"cell": {"a": 3.912, "b": 11.647, "c": 6.818}, "sites": [["Sr", "4c", 0, 0.0549, 0.25], ["Co", "4c", 0, 0.7828, 0.25], ["Ge", "8f", 0, 0.3279, 0.0546]], "relaxed_in": "r²SCAN", "starting_structure": "a guess, made by putting other elements into a known structure and scaling its cell"}, "ground_state": {"method": "r²SCAN", "program": "dft", "energy_above_hull_meV_per_atom": 84, "magnetic_order": "antiferromagnetic", "kind_of_order_is_decided_in_this_method": false}, "notes_on_the_results": {"notes": ["The plasma frequency is 4.50 eV along a, 3.15 along c and 1.76 along b, with a root mean square of 3.33. On their own k-mesh, these sums have 0.47 states per eV and atom at the Fermi level.", "The resistivity times λ is 11.5 × 10⁻¹⁶ Ω m² along a, 21.8 along c and 59.2 along b, with a harmonic mean of 20.0.", "The remaining notes are on the crystal's structure and ground state.", "The crystal's relaxation moved far from the starting structure.", "Another structure of this formula, one built by analogy with a form of SrNiGe₂, in space group Cmcm too but with its atoms arranged differently, lies 22 meV per atom below the crystal.", "The magnetic order is undecided, since the lowest states are too close to rank with confidence. Only some starts reach its moments, and DFT often gives such a metal moments that the real one lacks, so this one's may not be real."]}, "run_times": {"this_property": ["r²SCAN single point with band energies, 5 runs (16 atoms, 270 k-points, spin-polarised): from 28 s (bands at 54 k-points) to 2.0 min (bands at 315 k-points) on 16 vCPUs, summing to 5.6 min.", "BoltzTraP2, band interpolation and Boltzmann transport, 3 runs (16 atoms, 20 bands): from 4 s (54 irreducible k-points) to 6 s (315 irreducible k-points) on 4 vCPUs (AMD EPYC), summing to 15 s.", "Together these used 90 vCPU-minutes."]}}